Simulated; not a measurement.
{"formula": "La2Pt3In5", "space_group": "Cmc2_1", "property": "orbital make-up of the electronic states", "method": {"name": "r²SCAN, with Löwdin's projections of the states", "program": "our DFT code", "known_error": "In our tests on 61 crystals, our DFT code and VASP agreed within 0.05 eV on a centre and 1 point on a share nine times in ten, but another choice of orbitals often changes a share by 10 to 60% of itself, and typically moves a centre by 0.1 eV, or by 0.3 for an early metal's d and 0.7 for a metal's p."}, "notes": ["Our DFT code projects the states on free atoms' orbitals, made orthogonal by Löwdin's method, and our own script averages over energy, so counts and shares are approximate.", "A shell's centre is the mean energy of the middle 80% of its filled states, over all its element's atoms, and its marks are the means around their 10% and 90% points. Its count includes its share of the bonds, so a formally empty shell has one too.", "Energies are from the Fermi level, and states are counted down to −12 eV, or −17 for La 5d, In 5s and In 5p. A shell may have gaps between its marks, so its centre is a mean and needn't be a level. Weight in a distant band can pull a mark far out, and the centre too.", "Densities of states are of both spins, and are converged to about 5%, except beside narrow peaks and in dips. Those at the Fermi level are averaged over about 0.1 eV, so beside a steep edge they take in its tail.", "The rest of the states lies in shells that aren't named, such as most elements' outer s, or in no orbital, as between the atoms. Most metals' empty p shells aren't projected on, so their neighbours' counts and shares take in part of that weight.", "The d shell of La is wide enough to take in part of the neighbours' states, so its weight in the filled states and at the Fermi level can be too high.", "The f shell of La is empty in the free atom, so its count is mixed in from other states, and its weight in the filled states and at the Fermi level depends much on the projection.", "These states are calculated without spin–orbit coupling, which would split In 5p and Pt 5d."], "structure": {"cell": {"a": 4.579, "b": 26.755, "c": 7.453}, "sites": [["La", "4a", 0, 0.0241, 0], ["La", "4a", 0, 0.3256, 0.0812], ["Pt", "4a", 0, 0.1093, 0.7612], ["Pt", "4a", 0, 0.2713, 0.5907], ["Pt", "4a", 0, 0.4528, 0.7886], ["In", "4a", 0, 0.0988, 0.3781], ["In", "4a", 0, 0.2067, 0.8885], ["In", "4a", 0, 0.2091, 0.289], ["In", "4a", 0, 0.3743, 0.5322], ["In", "4a", 0, 0.4479, 0.1683]], "relaxed_in": "r²SCAN", "starting_structure": "a calculated one from the Alexandria database"}, "values": {"filled_shells": {"La 5d": {"electrons_per_atom": 2.2, "centre_eV": -2.65, "lower_mark_eV": -6.3, "upper_mark_eV": -0.3}, "La 4f": {"electrons_per_atom": 0.2, "centre_eV": -1.84, "lower_mark_eV": -4.2, "upper_mark_eV": -0.2}, "Pt 5d": {"electrons_per_atom": 9.0, "centre_eV": -3.29, "lower_mark_eV": -4.5, "upper_mark_eV": -2.1}, "In 5s": {"electrons_per_atom": 1.1, "centre_eV": -5.67, "lower_mark_eV": -8.1, "upper_mark_eV": -1.6}, "In 5p": {"electrons_per_atom": 2.0, "centre_eV": -2.95, "lower_mark_eV": -6.7, "upper_mark_eV": -0.4}}, "states_at_the_fermi_level_per_eV_per_atom": 0.56, "mean_states_per_eV_per_atom_in_ranges_from_the_fermi_level": {"−1.5 to 0 eV": 0.52, "−0.3 to 0 eV": 0.58, "0 to 0.3 eV": 0.44, "0 to 1.5 eV": 0.33}, "shares_at_the_fermi_level_percent": {"In 5p": 43, "La 5d": 28, "Pt 5d": 12, "In 5s": 6, "La 4f": 4, "the rest": 7}, "states_at_the_fermi_level_per_eV_per_atom_of_its_element": {"La 5d": 0.76, "La 4f": 0.1, "Pt 5d": 0.23, "In 5s": 0.064, "In 5p": 0.48}}, "ground_state": {"method": "r²SCAN", "program": "our DFT code", "energy_above_hull_meV_per_atom": 0, "magnetic_order": "none"}, "notes_on_the_results": {"notes": ["Within 1.5 eV of the Fermi level the density of states, per eV and atom and averaged over about 0.1 eV, is highest (0.59) at −0.15 eV. It stays above half of that from −1.63 to +1.03 eV, which reaches beyond those 1.5 eV. Within 1.5 eV of the Fermi level it is lowest (0.16) at +1.40 eV."]}, "run_times": {"this_property": ["Our DFT code, r²SCAN single point with density of states (20 atoms, 320 k-points, 2,025-point k-mesh for the density of states): 8.7 min on 16 vCPUs (Intel Xeon)."]}}